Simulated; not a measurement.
{"title": "Selective deposition: the packing of a layer of BuSH [butanethiol] on amorphous HfO₂ with 6.7 OH per nm²", "series": [{"series": "Selective deposition: a layer of BuSH [butanethiol] on each surface", "what_changes": "the surface"}, {"series": "Selective deposition: a layer of each inhibitor on amorphous HfO₂ with 6.7 OH per nm²", "what_changes": "the inhibitor"}], "layer": "a layer of C₄H₉S from BuSH, held by S–Hf bonds, in place of some of the face's OH", "equation": "BuSH + OH* → C₄H₉S* + H₂O", "notation": "A star marks what is bound to the surface.", "method": {"slab": "The slab was cut from a glass that the learned potential PET-MAD-S 1.6 quenched from the melt, and that r²SCAN+rVV10 relaxed to zero stress. Its lower part is held, and carries three split water molecules. That potential placed the water, and annealed the slab, and r²SCAN+rVV10 then chose among several forms. For this record DFT relaxed all but the 49 held atoms of the slab's 105 (Hf₂₈H₁₄O₆₃), in a periodic cell of 11.05 by 10.82 Å at 92° (1.19 nm²) that is 32.5 Å high.", "dft": "Plane-wave PAW DFT, with a cutoff of 540 eV (around which the plane waves fade out), the Γ point alone, Gaussian smearing of 0.01 eV and a dipole correction. Each gas is one molecule in a box, at the same cutoff. Structures were converged on r²SCAN+rVV10's own forces, nearly always to 0.04 eV/Å, and to 0.1 unless a doubt says otherwise, by our optimiser, in which a learned potential only chooses the next point. Each energy is then a single point with a search for lower electronic states, magnetic ones included. The values in HSE06-D3(BJ), optB88-vdW, rev-vdW-DF2 and ωB97M-V are such single points on r²SCAN+rVV10's structures, and not those methods' own minima or saddles.", "form": "Its form is the product of a first reaction on the clean face: condensation of its S–H with the face's O–H group. Our rule on r²SCAN+rVV10's rates picked it as the likeliest to last, of the forms that were calculated.", "search": "Molecules were added one at a time, from 405 starts in all, which the potential PET-MAD (PET-MAD-S 1.6, learned from r²SCAN without spin), with D3(BJ) added, relaxed and ranked. In that search each took the lowest site that was left, and the earlier ones kept theirs, though DFT may have preferred other sites at each coverage. The best were also annealed from 450 K with a second learned potential. At each listed coverage DFT took a few steps from the best few of each search, and relaxed the lowest. A lower packing may exist.", "lower_forms": "In r²SCAN+rVV10, the search for a precursor's reactions on this layer found the cell with 3 molecules 0.15 eV lower and the layer with a hole 0.15 eV lower. DFT relaxed each such form, in which molecules or protons have moved. The energies below are the lowest forms', but the structures, their other properties and the run times are the first search's."}, "known_errors": ["This method's transition states missed our check against measurements: r²SCAN+rVV10 put 18 of 19, mostly of small molecules on silicon and metals, lower against the gas than experiments do, and was off by 0.38 eV on average (76% of their mean size, or 3.7 decades in a rate at 250 °C), and rev-vdW-DF2 by 0.30 eV (59%). A second check judged r²SCAN+rVV10's mean errors by pass marks that we fixed beforehand. Its measurements are mostly of small molecules, and its desorptions mostly of weakly bound ones, near 200 K. The 55 free-energy barriers to desorption from metals were 22% off, mostly too high, which passes, but is no better than guessing one value for all (rev-vdW-DF2 was 30% off, mostly too low, and misses). Without Au and Ag r²SCAN+rVV10's error is 32%, which would miss. The 31 on bare oxides and graphite were 18% off, which passes (rev-vdW-DF2 was 29% off, and misses). The 20 prefactors of desorption were 1.5 decades off, mostly too high, which only just passes, but is no better than guessing one value for all. The 16 free-energy barriers to a first reaction on metals were 26% off, mostly too low, which misses (rev-vdW-DF2 was 26% off, mostly too low, and misses). The 14 free-energy barriers to a layer's decomposition on metals were 51% off, mostly too high, which misses, and is no better than guessing one value for all (rev-vdW-DF2 was 50% off, and misses). The worst was four times too high, in a perfect layer that left its fragments no free site, and 3 more layers gave no value. The 10 chances that a precursor reacts at a collision were 4.2 decades off, too high in 8, which misses, and is no better than guessing one value for all (rev-vdW-DF2 was 4.0 decades off, too high in 8, and misses). About half of those references are our estimates from the dose that saturates a face, whereas the calculation is for its best site. The 12 chances that H₂ or CH₄ reacts at a collision with a metal were 1.6 decades off, too high in 12, which passes (rev-vdW-DF2 was 1.0 decades off, too high in 10, and passes). The 43 full layers' densities were 27% off, which misses. On metals the outcome was right for 42 of 43 molecules that react on heating, and 18 of 27 that leave whole, which misses. Another 5 of its slowest cases hadn't ended. No rate was checked for a precursor of Mo, Ru or Hf, on a native oxide, or for any precursor on a layer.", "Of 30 random early layers that were searched again, twice as hard and from another seed, 28 (nine on conductors) were compared in r²SCAN+rVV10, as the other two had since been given another form. The full layer's count changed in 10 (36%), by one molecule in seven and by two in three, so its density is rough. At the same coverage the mean energy of adding moved by 0.05 eV on average (4% of its mean size), either way. The first molecule's moved by over 0.1 eV in five, and by 0.69 eV (32%) at most.", "This is one patch of 1.2 nm² of one glass, whose sites differ from each other and from other patches'.", "Every molecule takes one form, that of the first on the clean face, and counts only if it lies about as close to the face as that. Later reactions, such as further bonds to the face or cross-links, are left out, as are the barriers to adding each molecule. The cell holds a whole number of molecules, so the density comes in steps of 0.84 per nm². A real layer has disorder and gaps that so small a cell can't show.", "Energies are electronic ones, extrapolated to no smearing, with no zero-point, thermal or entropy terms and no spin–orbit coupling. They hold for this slab and coverage, and the slab's size wasn't varied for this case.", "These are calculated steps on ideal slabs, and no forecast of whether or where a film grows, even where the methods agree. A rule that we built on such steps called 22 of 50 published cases of selective deposition rightly (44%), where always saying “no selectivity” gets 25."], "coverages": {"about": "An energy of adding is the equation's, for each molecule that was added since the row before, and is negative where that is favourable. Heights are those of each molecule's top atom above the clean face's four highest heavy atoms. The hidden share and the widest opening (a circle's diameter) are of the molecules' van der Waals spheres, seen from straight above. The spacing is the mean distance to the nearest molecule's foot. Charges are Bader's, for each molecule's largest fragment. All but the energies are r²SCAN+rVV10's.", "in_order": [{"molecules": 0, "per_nm2": 0.0, "protons_on_the_face": {"O–H": 8}, "dipole_e_Å": 0.45, "levels_from_the_vacuum_eV": {"highest_filled": -5.68, "lowest_empty": -1.4}}, {"molecules": 1, "per_nm2": 0.8, "energy_of_adding_eV": {"r²SCAN+rVV10": -0.2, "rev-vdW-DF2": -0.12, "optB88-vdW": -0.24, "HSE06-D3(BJ)": -0.45, "ωB97M-V": -0.24}, "bonds_to_the_face": {"S–Hf": {"for_each_molecule": 1.0, "mean_Å": 2.56}}, "heights_Å": [2.8], "spacing_Å": 10.8, "hidden_share": 0.28, "widest_opening_Å": 7.2, "charge_e": -0.64, "protons_on_the_face": {"O–H": 7}, "dipole_e_Å": 0.26, "levels_from_the_vacuum_eV": {"highest_filled": -5.55, "lowest_empty": -1.68}}, {"molecules": 2, "per_nm2": 1.7, "bonds_to_the_face": {"S–Hf": {"for_each_molecule": 1.5, "mean_Å": 2.64}}, "heights_Å": [2.7, 2.8], "spacing_Å": 5.1, "hidden_share": 0.56, "widest_opening_Å": 3.3, "charge_e": -0.62, "protons_on_the_face": {"O–H": 6}, "dipole_e_Å": 0.17, "levels_from_the_vacuum_eV": {"highest_filled": -5.64, "lowest_empty": -1.8}}, {"molecules": 3, "per_nm2": 2.5, "energy_of_adding": "In r²SCAN+rVV10 it's -0.07 eV between the first search's packings, and -0.21 between the lowest forms found. What lowered one of the two cells may lower the other too, so it probably lies between those.", "bonds_to_the_face": {"S–Hf": {"for_each_molecule": 2.0, "mean_Å": 2.68}}, "heights_Å": [2.7, 3.1, 4.7], "spacing_Å": 4.1, "hidden_share": 0.73, "widest_opening_Å": 3.7, "charge_e": -0.6, "protons_on_the_face": {"O–H": 5}, "dipole_e_Å": 0.34, "levels_from_the_vacuum_eV": {"highest_filled": -5.86, "lowest_empty": -1.64}}, {"molecules": 4, "per_nm2": 3.3, "is": "the full layer", "bonds_to_the_face": {"S–Hf": {"for_each_molecule": 1.8, "mean_Å": 2.65}}, "heights_Å": [3.1, 3.1, 4.8, 5.4], "spacing_Å": 3.6, "hidden_share": 0.88, "widest_opening_Å": 2.2, "charge_e": -0.6, "protons_on_the_face": {"O–H": 4}, "dipole_e_Å": 0.21, "levels_from_the_vacuum_eV": {"highest_filled": -5.71, "lowest_empty": -1.85}}, {"molecules": 5, "per_nm2": 4.2, "is": "one more than the full layer", "bonds_to_the_face": {"S–Hf": {"for_each_molecule": 1.8, "mean_Å": 2.65}}, "heights_Å": [3.3, 3.9, 4.0, 5.6, 5.9], "spacing_Å": 3.2, "hidden_share": 0.96, "widest_opening_Å": 0.8, "charge_e": -0.59, "protons_on_the_face": {"O–H": 3}, "dipole_e_Å": 0.19, "levels_from_the_vacuum_eV": {"highest_filled": -5.31, "lowest_empty": -1.89}}]}, "full_layer": {"criterion": "By our own criterion the layer is full once further molecules would each gain over 0.6 eV less than the first, on average. That includes 0.1 eV, as its first molecule lies deeper than in the separate calculation on the clean face. The rest is the least limit that we use.", "molecules": 4, "per_nm2": 3.3, "count_by_each_method_among_the_listed_coverages": {"r²SCAN+rVV10": 4, "rev-vdW-DF2": 4, "optB88-vdW": 4, "HSE06-D3(BJ)": 4, "ωB97M-V": 4}}, "values": [{"quantity": "the energy of adding the first molecule", "eV": {"r²SCAN+rVV10": -0.2, "rev-vdW-DF2": -0.12, "optB88-vdW": -0.24, "HSE06-D3(BJ)": -0.45, "ωB97M-V": -0.24}, "agreement": "The slab's 5 methods with dispersion agree on the sign, and span 0.33 eV, or 165% of r²SCAN+rVV10's value."}, {"quantity": "the mean energy of adding a molecule, up to the full layer", "eV": {"r²SCAN+rVV10": -0.12, "rev-vdW-DF2": -0.11, "optB88-vdW": -0.24, "HSE06-D3(BJ)": -0.39, "ωB97M-V": -0.18}, "agreement": "The slab's 5 methods with dispersion agree on the sign, and span 0.28 eV, or 233% of r²SCAN+rVV10's value."}], "structure": {"about": "The full layer as r²SCAN+rVV10 relaxed it, in Å, without the hydrogens on carbon. The vacuum lies along +z.", "cell_in_the_plane": [[11.05, 0.0], [-0.3, 10.82]], "molecules": ["C 7.68 3.29 22.17; C 6.51 2.85 21.30; C 5.66 4.02 20.82; C 4.55 3.57 19.89; S 3.60 4.96 19.16", "C -1.24 8.87 19.92; C -0.50 10.08 19.35; C 0.89 9.71 18.83; C 1.56 10.90 18.16; S 3.08 10.43 17.24", "C 5.30 -2.25 21.74; C 5.83 -2.35 20.31; C 6.09 -0.99 19.68; C 6.59 -1.13 18.26; S 6.76 0.50 17.43", "C 11.29 3.35 19.76; C 10.03 3.22 18.91; C 9.34 4.56 18.69; C 8.00 4.36 18.02; S 7.09 5.92 17.72"], "atoms_of_the_face_that_they_are_bonded_to": "Hf 4.54 5.54 16.91; Hf 2.22 10.08 14.75; Hf 7.51 6.66 15.27; Hf 7.87 0.26 15.16; Hf 4.62 1.70 15.99"}, "run_times": ["search for a layer's packing with the learned potential PET-MAD and D3(BJ), 7 runs (119 to 203 atoms): 374 to 888 s each on 32 vCPUs (AMD EPYC, Intel Xeon).", "r²SCAN+rVV10 relaxation, with the learned potential PET-MAD choosing the steps, 3 runs (105 to 141 atoms): 23 to 119 s each on 16 vCPUs (AMD EPYC, Intel Xeon).", "r²SCAN+rVV10 single point, with a search for lower electronic states, 9 runs (105 to 177 atoms): 104 to 393 s each on 16 vCPUs (AMD EPYC, Intel Xeon).", "anneals by molecular dynamics, and relaxations with a learned potential, and not DFT, 6 runs (117 to 177 atoms): 152 to 185 s each on one shared H100.", "r²SCAN+rVV10 start of a relaxation, with the learned potential PET-MAD choosing the steps, 30 runs (117 to 177 atoms): 61 to 223 s each on 16 vCPUs (AMD EPYC, Intel Xeon).", "r²SCAN+rVV10 relaxation of a molecule in the DFT code, with the learned potential PET-MAD choosing the steps, 2 runs (3 to 15 atoms): 24 to 45 s each on 8 vCPUs (AMD EPYC).", "r²SCAN+rVV10 single point of a molecule in the DFT code, with a search for lower electronic states, 2 runs (3 to 15 atoms): 27 to 34 s each on 8 vCPUs (AMD EPYC).", "search for a layer's weakest molecule with the learned potential PET-MAD and D3(BJ) (161 atoms): 95 s on 16 vCPUs (AMD EPYC).", "rev-vdW-DF2 single point, with a search for lower electronic states, 6 runs (105 to 165 atoms): 49 to 118 s each on 16 vCPUs (AMD EPYC).", "optB88-vdW single point, with a search for lower electronic states, 6 runs (105 to 165 atoms): 69 to 174 s each on 16 vCPUs (AMD EPYC, Intel Xeon).", "HSE06-D3(BJ) single point, with a search for lower electronic states, 6 runs (105 to 165 atoms): 21 to 26 s each on one H200.", "ωB97M-V single point, with a search for lower electronic states, 6 runs (105 to 165 atoms): 44 to 58 s each on one H200.", "rev-vdW-DF2 single point of a molecule in the DFT code, with a search for lower electronic states, 2 runs (3 to 15 atoms): 24 to 25 s each on 8 vCPUs (AMD EPYC).", "optB88-vdW single point of a molecule in the DFT code, with a search for lower electronic states, 2 runs (3 to 15 atoms): 18 to 21 s each on 8 vCPUs (AMD EPYC).", "HSE06-D3(BJ) single point of a molecule in the DFT code, with a search for lower electronic states, 2 runs (3 to 15 atoms): 18 to 27 s each on 8 vCPUs (AMD EPYC).", "ωB97M-V single point of a molecule in the DFT code, with a search for lower electronic states, 2 runs (3 to 15 atoms): 49 to 72 s each on 8 vCPUs (AMD EPYC)."]}